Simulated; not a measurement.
{"formula": "CaBiCr2O6", "space_group": "Pmn2_1", "property": "magnetic ground state among collinear orders", "method": {"name": "r²SCAN+U (U = 1 eV on Cr)", "program": "dft", "known_error": "On oxides and halides with a U in our tests, it told rightly whether a magnet has a net moment or is an antiferromagnet in 158 of 184, missed measured ordered moments by 0.3 μB on average, and gave an order to 10 of 11 that really have none. Its competing phases and elements may have used any of our builds. Put on one zero, their energies agreed within 0.13 meV per atom in nine of ten, but about one magnetic run in fifty ended in another state."}, "notes": ["The moments are spins alone, and a site's is that within a sphere whose radius is about 0.4 of its atom's shortest bond.", "A label such as O1 counts that element's sites, in the structure's order.", "The values with spin–orbit coupling rest on a further run, with no atom moved and the spins started along c. All the others leave it out.", "The polarisation is averaged over about 0.1 eV.", "With a U, an order of the d orbitals can distort a crystal far more than it really does."], "caution": "Some of these results are doubtful; see the notes after them.", "structure": {"cell": {"a": 7.582, "b": 5.487, "c": 5.329}, "sites": [["Ca", "2a", 0, 0.1985, 0], ["Bi", "2a", 0, 0.6989, 0.4728], ["Cr", "4b", 0.2489, 0.2499, 0.4873], ["O", "2a", 0, 0.2793, 0.5744], ["O", "2a", 0, 0.778, 0.8945], ["O", "4b", 0.2021, 0.4594, 0.1948], ["O", "4b", 0.2036, 0.9539, 0.2849]], "relaxed_in": "r²SCAN+U (U = 1 eV on Cr)", "starting_structure": "a calculated one from the Alexandria database"}, "values": {"magnetic_order": "ferromagnetic", "kind_of_order_is_decided_in_this_method": true, "net_moment_μB_per_formula_unit": 5.0, "magnetisation_T": 0.53, "site_moments_μB": {"Bi": -0.04, "Cr": 2.23, "O1": -0.07, "O2": -0.07, "O3": -0.04, "O4": -0.06}, "spin_polarisation_at_fermi_level_percent": 100, "whole_band_gap_of_the_insulating_spin_eV": 3.04, "with_spin_orbit": {"sizes_of_spin_moments_μB": {"Cr": 2.24}, "net_spin_moment_μB_per_formula_unit": 4.99}, "without_it_on_the_same_k_points": {"sizes_of_spin_moments_μB": {"Cr": 2.23}, "net_spin_moment_μB_per_formula_unit": 5.0}, "list_of_orders_from_another_structure_or_filling": [{"order": "parallel spins", "energy_meV_per_magnetic_atom": 0}, {"order": "spins opposed in none of the Cr–Cr pairs at 3.75 Å, none at 3.79 Å, all at 3.84 Å and none at 5.40 Å", "energy_meV_per_magnetic_atom": 22}, {"order": "spins opposed in none of the Cr–Cr pairs at 3.75 Å, none at 3.79 Å, half at 3.84 Å and none at 5.40 Å", "energy_meV_per_magnetic_atom": 28}, {"order": "spins opposed in none of the Cr–Cr pairs at 3.75 Å, none at 3.79 Å, half at 3.84 Å and all at 5.40 Å", "energy_meV_per_magnetic_atom": 37}, {"order": "spins opposed in all of the Cr–Cr pairs at 3.75 Å, all at 3.79 Å, all at 3.84 Å and none at 5.40 Å", "energy_meV_per_magnetic_atom": 87}]}, "ground_state": {"method": "r²SCAN+U", "program": "dft", "energy_above_hull_meV_per_atom": 36}, "notes_on_the_results": {"notes": ["By their coarse meshes of k-points, the list's energies can be several meV off.", "The runs in the list of orders had another structure, spin state or filling of the orbitals than the ground state, so their energies don't measure the coupling of its spins.", "The crystal's relaxation began in space group Cm with 10 atoms in the primitive cell, and didn't keep that symmetry.", "The pairs that O bridges at over 140° are Cr–O–Cr at 3.77 to 3.82 Å (150 to 152°).", "This is the lowest state found from 11 collinear starts. The list's distances and energies, per Cr, are from rougher runs with fewer k-points, on the structure to which parallel spins first relaxed. With the two compared states relaxed and with the full k-points, the best other state (spins opposed in none of the pairs at 3.75 Å, none at 3.79 Å, half at 3.84 Å and none at 5.40 Å) lies 22 meV per Cr higher. The list leaves out further states, from +41 up.", "Parallel spins gain 83 meV per Cr by a distortion that changes the crystal's symmetry, to which an opposed order led, and the comparison allows for that.", "The electrons with a U may settle in several states, and this is the lowest that a search found in this cell. The orbitals with a U have less symmetry than the starting structure, and the atoms were free to follow.", "The ground state's Fermi level lies about 0.8 eV below a gap of about 1.4 eV, with 2 holes between them for every 20 atoms. It is a half-metal, with its gap in the minority spin.", "The crystal comes out as a metal with its U, which suits insulators: a U favours moments, and an order of charges or orbitals that would open a gap can be missed."]}}